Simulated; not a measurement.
{"formula": "MoTe2", "space_group": "P-6m2", "property": "Pockels effect", "method": {"name": "r²SCAN perturbation theory for χ⁽²⁾, the Raman tensors and the Born charges, and r²SCAN+rVV10 finite displacements for the vibrations at Γ, in a clamped cell at 0 K and at low optical frequency", "program": "The DFT code, with our own scripts for combining those by Veithen, Gonze and Ghosez's formula", "known_error": "In our tests on three crystals whose gaps in r²SCAN are under 1.5 eV, CdSe's r was 0.9 times the measured one, GaAs's 1.4 times, and CuCl's had the wrong sign."}, "notes": ["r is in Voigt's notation, with x along a and z along c. Symmetry gives the entries that aren't listed, and all change sign in the inverted crystal.", "Each largest value is over all polarisations of the light and directions of the field. The field's sense, which isn't given, is the one that makes r positive, and its parts' signs follow that.", "A field E changes the refractive index n by −n³rE/2.", "The values leave out spin–orbit coupling.", "The remaining notes are on the crystal's structure and ground state.", "Without spin–orbit coupling, a narrow gap in r²SCAN+rVV10 of a compound of Sb, Te, Hg or Tl can be too wide as well as too narrow."], "caution": "The crystal's structure or ground state is in some doubt; see the notes after the results.", "structure": {"cell": {"a": 3.54, "c": 22.015}, "sites": [["Mo", "1a", 0, 0, 0], ["Mo", "2h", "1/3", "2/3", 0.3222], ["Te", "2g", 0, 0, 0.2406], ["Te", "2g", 0, 0, 0.4037], ["Te", "2h", "1/3", "2/3", 0.0815]], "relaxed_in": "r²SCAN+rVV10", "starting_structure": "a calculated one from the Alexandria database"}, "values": {"largest_r_pm_per_V": 0.06, "largest_n3r_pm_per_V": 4.37, "largest_n3r_over_the_permittivity_along_the_field_pm_per_V": 0.23, "of_the_largest_r": {"light_polarised": "along a", "field": "at θ = 90° from z and φ = 90° from x", "electrons_part_pm_per_V": 0.08, "ions_part_pm_per_V": -0.03, "clamped_permittivity_along_the_field": 19.6, "vibrations_that_give_most": [{"frequency_cm-1": 238, "part_pm_per_V": -0.06, "kinetic_energy": "73% on Mo and 27% on Te"}, {"frequency_cm-1": 238, "part_pm_per_V": 0.03, "kinetic_energy": "73% on Mo and 27% on Te"}]}, "of_the_largest_n3r_over_the_permittivity": {"light_polarised": "along a", "field": "at θ = 49° from z and φ = 90° from x", "refractive_index": 4.256, "r_pm_per_V": 0.04, "electrons_part_pm_per_V": 0.06, "ions_part_pm_per_V": -0.02, "clamped_permittivity_along_the_field": 14.3, "vibrations_that_give_most": [{"frequency_cm-1": 238, "part_pm_per_V": -0.04, "kinetic_energy": "73% on Mo and 27% on Te"}, {"frequency_cm-1": 238, "part_pm_per_V": 0.02, "kinetic_energy": "73% on Mo and 27% on Te"}]}, "r_pm_per_V": {"r22": 0.06}, "electrons_parts_pm_per_V": {"r22": 0.08}, "ions_parts_pm_per_V": {"r22": -0.03}, "refractive_indices_for_light_polarised": {"across c": 4.256, "along c": 2.653}}, "measured": ["Measured on MoTe2 (2H, P63/mmc): refractive index 4.84 (at 1550 nm, in the basal plane, spectroscopic ellipsometry).", "Measured on MoTe2 (2H, P63/mmc): refractive index 3.3 (at 1550 nm, along c, spectroscopic ellipsometry)."], "ground_state": {"method": "r²SCAN+rVV10", "program": "dft", "energy_above_hull_meV_per_atom": 11, "magnetic_order": "none"}, "notes_on_the_results": {"notes": ["The electrons' response keeps r²SCAN's own gap, which is about 1.1 eV on its k-mesh, though a mesh can miss the band edges. The cell is clamped, as above its acoustic resonances, so the part that a piezoelectric strain adds is left out.", "The product n³r is largest for about the same light and field as r.", "The remaining notes are on the crystal's structure and ground state.", "In a separate calculation of its elastic constants at 0 K, a strain lowered the structure's energy, so it came out mechanically unstable. These values are for it undistorted.", "The crystal lies 11 meV per atom above another structure of this formula, a measured one (COD 9009147) in space group P6_3/mmc."]}, "run_times": {"this_property": ["r²SCAN DFPT Raman tensors and χ⁽²⁾ with their ground state (9 atoms, 49 k-points, 338-point k-mesh for the density and further k-points of its own for the field's response): 3.5 min on 16 vCPUs (AMD EPYC).", "r²SCAN+rVV10 finite-difference Γ-point phonons with their ground state (9 atoms, 162 k-points): 72 s on 16 vCPUs (AMD EPYC).", "r²SCAN DFPT permittivity and Born charges with their ground state (9 atoms, 162 k-points, further k-points of its own for the field's response): 23 s on 16 vCPUs (AMD EPYC).", "Together these used 82 vCPU-minutes."]}}